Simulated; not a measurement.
{"property": "binding energies and charge levels of a defect pair", "host": "β-Ga₂O₃", "formula": "Ga2O3", "space_group": "C2/m", "defect": "Al on a site of Ga next to Al on a site of Ga", "symbol": "Al_Ga–Al_Ga", "method": "The defects' values and the gaps are calculated by DFT, and not measured. The main ones are the hybrid HSE06's, with PBE0's and r²SCAN's beside them where those were obtained. The program is the DFT code, a plane-wave PAW code, at 420 eV, with one mean-value k-point in each supercell. In every functional the cell is held at r²SCAN's lattice, and the host's sites and the distances between them are r²SCAN's. At each charge r²SCAN relaxed many starts in the small cell (sites, bonds made or broken, spins and random moves), and the best of those in the main cell. HSE06 then relaxed the best few at the charges that might be stable, with further starts where a carrier might settle on one atom. PBE0, whose gap is wider, relaxed HSE06's lowest states again. Charged cells have Kumagai and Oba's correction (Phys. Rev. B 89, 195205), by our own code, with the static permittivity. Band edges are the perfect crystal's in the same functional, a hybrid's from a coarse mesh plus r²SCAN's change to a fine one, and they aren't shifted to the measured gap. As a check of the size, r²SCAN's lowest structures were relaxed again in the large cell. There is no spin–orbit coupling, dispersion term or vibrational energy. Each run's spin is collinear and fixed. Open shells with no net spin were tried only on dangling bonds in a covalent crystal, or where some moments had turned over by themselves. Holes on separate anions were mostly tried only with parallel spins, so their net spin is undecided.", "known_error": "Against 60 measured levels of pairs, most of them in Si and none a deep one in an oxide, this method's HSE06 missed by 0.09 eV on average and by at most 0.42, so close levels or spins may be in the wrong order, and 14 of the 60 came out metastable or at or beyond a band's edge. Against 18 measured binding energies HSE06 missed by 0.21 eV on average and by at most 0.74, nearly always binding too strongly. Other functionals' values weren't checked against measurements. Levels in wide-gap oxides and nitrides are probably less sure, since they move with the share of exact exchange. The large cell moved about 95% of r²SCAN's levels and bindings by 0.09 eV or less, though it tends to move a layered host's further. Searching 61 defects again, with three times the random moves, found a lower state in HSE06 for 5 of them, by 0.2 to 0.5 eV, and at 7 of 183 stable charges.", "definitions": "The two parts are nearest neighbours of their kinds of site, and an interstitial lies beside its partner or on an atom beside it. A binding energy is the separate parts' energy less the pair's, so it's positive where they attract. At a fixed charge the parts share it in the cheapest way that their counted states allow, which may leave a hole (h⁺) or an electron (e⁻) to the crystal. At a given Fermi level each has its own stable charge, and electrons come and go at that level. A neutral defect is the lowest of its neutral state and its charged ones with their carriers given to the crystal, at the band's edge or self-trapped. Each charge has the lowest sites, shape and spin that were found for it, so a level may join states on unlike sites. Levels are thermodynamic. Stable charges, structures and unlabelled values are HSE06's. A level at or just beyond an edge is of a localised state, and may lie inside the real gap, above all where HSE06's is too narrow. Another functional's values are for the same charges, from its own valence band, and may lie outside its own gap. They're left out where no such state was obtained in it, or its lowest isn't counted. A state isn't counted if a carrier has over 30% of its weight spread on the far half of the atoms, so shallow, hydrogen-like levels are missing, and such a donor or acceptor shows as charged across the gap. Nor is one in which the host breaks down at an extreme charge, by joining its anions with more holes than the parts bring or by further atoms leaving their sites, though most that have a milder charge's shape do count, as do most pairs with v_O at +2. Such states weren't searched in full. A state's energy is its cell's less the perfect cell's, with its electrons exchanged at the valence band's top and no reservoir for its atoms. Its nearest atoms are in Å from its middle. An atom's moment is the spin in its share of the cell, which can be a neighbour's dangling bond's. A small v is a vacancy.", "band_gap_eV": {"HSE06": 4.18, "PBE0": 4.9, "r2SCAN": 3.03}, "binding_energies": {"at_fixed_charge": [{"reaction": "Al_Ga(0) + Al_Ga(0) → Al_Ga–Al_Ga(0)", "binding_eV": {"HSE06": 0.0, "PBE0": 0.0, "r2SCAN": 0.0, "r2SCAN_in_the_large_cell": 0.0}}], "by_fermi_level_in_HSE06": [{"fermi_level": "the host's own trapped hole's", "reaction": "Al_Ga(0) + Al_Ga(0) → Al_Ga–Al_Ga(0)", "binding_eV": {"HSE06": 0.0}}, {"fermi_level": "mid-gap", "reaction": "Al_Ga(0) + Al_Ga(0) → Al_Ga–Al_Ga(0)", "binding_eV": {"HSE06": 0.0}}, {"fermi_level": "the conduction band's bottom", "reaction": "Al_Ga(0) + Al_Ga(0) → Al_Ga–Al_Ga(0)", "binding_eV": {"HSE06": 0.0}}], "between_neutral_defects_in_HSE06": {"binding_eV": {"HSE06": 0.0}, "with_their_carriers_in_the_crystal": []}}, "stable_charges_in_HSE06": [0], "charge_transition_levels": [], "parts_alone": {"Al_Ga": {"stable_charges_in_HSE06": [0], "charge_transition_levels": []}}, "states": [{"method": "HSE06", "charge": 0, "stable_for_fermi_levels_eV": [0.0, 4.18], "net_spin_μB": 0, "structure": "One Al lies on a 6-fold site of Ga, with 6 O at 1.88 to 2.01 Å. One Al lies on a 6-fold site of Ga, with 6 O at 1.88 to 2.01 Å. Those two atoms are 3.05 Å apart.", "energy_eV": {"HSE06": 6485.311}, "of_which_Kumagai_Oba_correction_eV": 0, "nearest_atoms": ["Al 0.86 0.75 1.01", "Al -0.86 -0.75 -1.01", "O -0.55 0.70 -2.17", "O 0.55 -0.70 2.17", "O -2.72 -0.76 -1.34", "O 2.72 0.76 1.34", "O -0.54 -2.21 -2.17", "O 0.54 2.21 2.17", "O -0.99 0.71 0.37", "O 0.99 -0.71 -0.37", "O 1.03 2.22 -0.34", "O -1.03 -2.22 0.34"], "next_state_found": {"method": "HSE06", "higher_by_eV": {"HSE06": 0.12}, "net_spin_μB": 0, "structure": "One Al lies on a 4-fold site of Ga, with 4 O at 1.77 to 1.80 Å. One Al lies on a 6-fold site of Ga, with 6 O at 1.88 to 2.01 Å. Those two atoms are 3.26 Å apart."}}], "search": {"charges_tried": [-2, -1, 0, 1], "r2SCAN_relaxations_in_the_small_cell": 203, "r2SCAN_relaxations_in_the_main_cell": 9, "HSE06_relaxations": 8}, "host_crystal": {"lattice": "relaxed in r²SCAN", "primitive_cell_Å": ["0.0000 3.0389 0.0000", "-1.3883 0.0000 5.6397", "6.1273 -1.5195 0.0024"], "atoms_Å": ["Ga 0.7000 0.0000 1.6630", "Ga 4.0390 1.5195 3.9792", "Ga 3.9246 0.0000 1.0480", "Ga 0.8144 1.5195 4.5941", "O 1.1667 0.0000 3.4363", "O 3.5723 1.5195 2.2059", "O 2.0360 0.0000 0.3591", "O 2.7030 1.5195 5.2830", "O 5.0319 0.0000 4.2674", "O -0.2929 1.5195 1.3748"], "static_permittivity_in_r2SCAN_xx_yy_zz": [10.2, 10.4, 12.2], "supercells": {"small": {"atoms": 80, "nearest_image_Å": 9.5}, "main": {"atoms": 170, "nearest_image_Å": 12.6, "matrix": [[-2, -2, -1], [-4, 1, 0], [1, -1, -2]], "k_point": [0.23, -0.188, -0.083]}, "large": {"atoms": 340, "nearest_image_Å": 16.3}}}, "notes_on_the_results": {"notes_with_values_in_HSE06_unless_they_name_another_method": ["In HSE06 the host traps a hole by itself, 0.24 eV from the band's edge, so a further one that a defect holds no more than 0.05 eV deeper isn't counted."]}, "run_times": ["search of many r²SCAN relaxations, four at a time, in the small cell, 5 runs (80 atoms): 448 to 2,477 s each on 16 vCPUs (AMD EPYC, Intel Xeon).", "r²SCAN relaxation, in the main cell, 10 runs: 52 to 166 s each on 8 vCPUs (AMD EPYC, Intel Xeon).", "HSE06 band edges, in the primitive cell (10 atoms): 16 s on 32 vCPUs (AMD EPYC).", "r²SCAN band edges, in the primitive cell, 2 runs (10 atoms): 4 to 44 s each on 32 vCPUs (AMD EPYC).", "HSE06 relaxation, in the main cell, 9 runs: 6 to 23 s each on one H100.", "r²SCAN relaxation, in the large cell: 58 s on 32 vCPUs (AMD EPYC).", "r²SCAN relaxation, in the large cell, 2 runs: 6 to 9 s each on one H100.", "PBE0 relaxation, in the main cell, 3 runs: 6 to 10 s each on one H100.", "PBE0 band edges, in the primitive cell (10 atoms): 13 s on 32 vCPUs (AMD EPYC)."]}